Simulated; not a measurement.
{"step": "HBr* → Br* + H*", "face": "Al₃Sc(111)", "about": "Part of a network of reactions for the thermal atomic layer deposition of Al3Sc on itself. The slab was cut from the crystal at rev-vdW-DF2's lattice (a = 4.094 Å), and is 7.3 Å thick, with its lowest 50% of atoms held and Al and Sc outermost. In rev-vdW-DF2 it had the lowest surface energy of 9 endings of 5 low-index faces that aren't polar, each in its smallest cell, at chemical potentials midway between those of the film's equilibria with its two neighbouring solids. In rev-vdW-DF2's tests of this slab with Cl, CO and an adatom, a finer k-mesh than the energies' moved an energy of adsorption by up to 0.03 eV (2.3%), a wider cell (where the site was the same) by 0.04 eV (2.8%), and more held layers by 0.11 eV (7.6%), where the percentages are of those energies' mean size.", "method": "Plane-wave PAW DFT in our DFT code. rev-vdW-DF2 made the structures and vibrations, from starts that learned potentials proposed, and r²SCAN+rVV10, optB88-vdW and RPBE are single points on those structures. optB88-vdW is close kin to rev-vdW-DF2, so their agreement shows little, and RPBE has no dispersion, so it binds large fragments too weakly. A star marks what is adsorbed. Each fragment is alone in its cell on a clean face, where a film that grows is crowded and rough. Energies are electronic, with no zero-point energy unless they say so. The slab is Al48Sc16, with its lowest 32 atoms held, in a cell of 1.16 nm² by 25 Å, with a dipole correction. Its k-mesh is 2×2 shifted for structures and 3×3 shifted for energies, which are extrapolated from a Gaussian smearing of 0.2 eV. Each energy had a search for lower electronic states. rev-vdW-DF2's also tested for a magnet, and the other methods have spin only where it found one. Wavenumbers are with the slab held still, so by the reduced mass the stretch of a bond to one of its atoms is too low, by up to about half where that atom is much the lighter. Reactants and products are each at their lowest found, and apart, from runs that aren't among those timed here. Free molecules and solids were relaxed in rev-vdW-DF2 too, in cells and meshes of their own, and each method has one cutoff for them and the slab. Atoms count as bonded within 1.22 times the sum of their covalent radii plus 0.1 Å, and hollows of different stacking aren't told apart.", "search": "The learned potential PET-MAD began 18 scans and 40 guesses with the bonds half made, and refined the lowest, which it also tried at 24 other places. Another learned potential climbed from 32 copies of the lowest tops. DFT tried 1 of the lowest paths, and a lower one may exist. Moves between sites and conformers are taken to be faster than the step. One calculator jumped between all these structures, which is the likely cause of any warning on its trajectory's energy.", "known_errors": ["Against 15 barriers of small molecules on Ru, Rh, Ir and NiAl, derived from measurements (three are those of functionals that match molecular beams, one of them RPBE), the mean absolute error was 0.41 eV (46% of the mean size) in rev-vdW-DF2, 0.50 (55%) in r²SCAN+rVV10, 0.35 (39%) in optB88-vdW and 0.16 (18%) in RPBE. On average rev-vdW-DF2 put the 7 from the gas 0.56 eV (77%) too low, the 5 splittings on the surface 0.29 eV (31%) too low and the 3 recombinations 0.28 eV (22%) too high. In rev-vdW-DF2, 29 differences between them of over 0.2 eV (0.87 on average) were 58% off, and 86% had the right sign. So rev-vdW-DF2 missed our pass mark (0.2 eV and 25%, with differences under 50% off and 85% right in sign). RPBE met it. Trends between faces are barely tested. No measured case had a halogen, a precursor or a large ligand, or was on Mo or a silicide.", "A random 162 steps were searched again on PET-MAD alone, about three times as hard and from another seed. In rev-vdW-DF2 its top was over 0.1 eV lower (about 14% of a typical barrier) in 24, and that much higher in 11. Only 10 of the lower ones were converged saddles that lead to the products, and those were at most 0.5 eV lower.", "As a test of the program alone, VASP made r²SCAN+rVV10 single points on the same structures for 1099 steps of smaller fragments without spin. Its barriers differed from our DFT code's by a mean 0.004 eV (0.6% of their mean size), and by at most 0.03."], "outcome": "The top is a saddle that was converged on DFT's forces, with a negative curvature along its mode. DFT relaxations from its two sides gave the structures before and after it. Those could stop at 0.05 eV/Å, so either may be a shelf and no true minimum. The saddle's mode hardly changes the reacting Br–H distance, so it's mainly another motion, such as a turn, a slide or an approach to the slab.", "top_above_the_reactants_eV": {"rev-vdW-DF2": 0.02, "r²SCAN+rVV10": 0.01, "optB88-vdW": 0.03, "RPBE": 0.01, "range": "0.02 eV, of values near zero (0.02 eV without RPBE)"}, "top_above_the_free_molecule_eV": {"rev-vdW-DF2": -0.38, "r²SCAN+rVV10": -0.41, "optB88-vdW": -0.41, "RPBE": -0.02, "range": "0.39 eV, 128% of their mean size (0.03 eV without RPBE)", "signs": "too near zero to tell"}, "reaction_energy_eV": {"rev-vdW-DF2": -1.89, "r²SCAN+rVV10": -2.02, "optB88-vdW": -1.93, "RPBE": -1.71, "range": "0.31 eV, 16% of their mean size (0.13 eV without RPBE)", "signs": "agree"}, "rates": {"about": "By transition-state theory, at kT/h over the highest in free energy of the top and the two sides, with no tunnelling, diffusion or count of equivalent paths. Where two fragments meet, a constant is per site, and is to be multiplied by both coverages. The adsorbate's atoms vibrate harmonically on a rigid slab, with imaginary modes and those under 50 cm⁻¹ raised to that, which understates the entropy of what is loosely bound.", "°C": [200, 300, 400], "forward": "In every method its free energy only falls, so it's at the theory's ceiling of kT/h, about 1e13 per s.", "backward": {"rev-vdW-DF2_zero_point_change_to_the_top_eV": -0.02, "rev-vdW-DF2_prefactor_over_the_top_at_300_°C_per_s": "1.6e+14", "log10_rate_constant_per_s": {"rev-vdW-DF2": [-6.3, -2.6, 0.0], "r²SCAN+rVV10": [-7.6, -3.7, -0.9], "optB88-vdW": [-6.7, -2.9, -0.3], "RPBE": [-4.3, -1.0, 1.4], "range": [3.3, 2.7, 2.3], "range_without_RPBE": [1.3, 1.1, 0.9]}}, "from_the_gas": {"about": "Of an ideal gas that is trapped at every collision, and then either leaves or takes this step, on 15 sites a nm².", "collisions_per_site_and_s_at_10_Pa": [9000.0, 8200.0, 7500.0], "log10_chance_per_collision": {"rev-vdW-DF2": [0.0, 0.0, 0.0], "r²SCAN+rVV10": [0.0, 0.0, 0.0], "optB88-vdW": [0.0, 0.0, 0.0], "RPBE": [-1.3, -1.2, -1.0], "range": [1.3, 1.2, 1.0], "range_without_RPBE": [0.0, 0.0, 0.0]}}}, "in_rev-vdW-DF2": {"apart": {"HBr*": "Br to 1 Sc", "Br*": "Br to 2 Al and 1 Sc", "H*": "H to 2 Al and 1 Sc"}, "along_the_path": {"before": {"eV_against_the_top_on_the_structures_mesh": -0.02, "parting_Br1–H2_Å": 1.45, "bonded": "Br to 1 Sc"}, "top": {"eV_against_the_top_on_the_structures_mesh": 0.0, "parting_Br1–H2_Å": 1.45, "bonded": "Br to 1 Sc"}, "after": {"eV_against_the_top_on_the_structures_mesh": -1.87, "parting_Br1–H2_Å": 3.27, "bonded": "Br to 2 Al and 1 Sc; H to 2 Al and 1 Sc"}}, "at_the_top": {"bonds_to_the_slab_Å": {"Br1–Sc(s)": [3.0]}, "own_bonds_Å": {"Br1–H2": 1.45}, "bader_charge_e": -0.04, "bader_charges_e": {"Br1": -0.18, "H2": 0.14}, "work_function_eV": {"clean": 4.43, "with_it": 4.18}, "d_band_centre_of_the_bonded_atoms_when_clean_eV": 1.95, "largest_move_of_a_slab_atom_Å": 0.09, "wavenumbers_cm-1": "278i 71i 32 38 66 2344", "structure_Å": "Br1 0.00 0.00 2.90; H2 -0.01 -1.44 2.72; Sc(s) 0.00 0.01 -0.10"}}, "notes": ["No barrier was sought between the gas and its adsorbed state."], "run_times": ["a search for a fragment's poses with the learned potential PET-MAD (66 atoms): 178 s on 16 vCPUs (AMD EPYC).", "a search for a step's saddles with the learned potential PET-MAD (66 atoms): 1,072 s on 16 vCPUs (AMD EPYC).", "rev-vdW-DF2 search for a saddle and its ends in our DFT code, with the learned potential PET-MAD choosing the steps (66 atoms): 399 s on 16 vCPUs (AMD EPYC).", "rev-vdW-DF2 relaxation of a slab in our DFT code (64 atoms): 17 s on 16 vCPUs (AMD EPYC).", "rev-vdW-DF2 single point on a slab in our DFT code, with a search for lower electronic states, 3 runs (64 to 66 atoms): 14 to 241 s each on 16 vCPUs (AMD EPYC).", "r²SCAN+rVV10 single point on a slab in our DFT code, with a search for lower electronic states, 2 runs (64 to 66 atoms): 59 to 65 s each on 16 vCPUs (AMD EPYC).", "optB88-vdW single point on a slab in our DFT code, with a search for lower electronic states, 2 runs (64 to 66 atoms): 23 to 57 s each on 16 vCPUs (AMD EPYC, Intel Xeon).", "RPBE single point on a slab in our DFT code, with a search for lower electronic states, 2 runs (64 to 66 atoms): 12 to 25 s each on 16 vCPUs (AMD EPYC).", "searches for saddles and their ends with a learned potential, and not DFT (66 atoms): 21 s on one shared H100.", "rev-vdW-DF2 force constants of an adsorbate by finite differences in our DFT code (66 atoms): 86 s on 16 vCPUs (AMD EPYC)."]}